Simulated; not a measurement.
{"series": "The ions of MoFₙCl4, in the gas", "what_changes": "the number of F ligands, n", "about": "These values are gathered from the members' own records, and the series may have further members that aren't given here. A pair of members is compared in the methods that have both. The methods disagree on it if two put it in opposite orders, each by more than any stated margin, and it's otherwise too close to tell if one is within that margin. Signs are counted likewise. A percentage is null where the mean size is within the margin. Agreement between methods doesn't show that they're right.", "quantities": [{"quantity": "the vertical ionisation energy, in eV", "methods_and_checks": ["Single points in PySCF, in a triple-zeta basis with diffuse functions (quadruple zeta for CCSD(T)), on ωB97X-D3(BJ) structures, with a shared spin–orbit shift and, unless the value is vertical, zero-point energy. A member may never have been made. The check that follows covers only the members that are marked as within it. On 24 measured vertical ionisation energies of transition metals' compounds (d⁰ and d¹⁰ halides and oxides, metallocenes and two carbonyls), ωB97M-V is off by a mean of 0.22 eV (2.3%), which passes the limit of 5% that was set beforehand, as do its trends."], "members": [{"member": "MoCl4", "ωB97M-V": 9.15, "PBE0-D3(BJ)": 8.98, "r²SCAN-D4": 8.7, "B2GP-PLYP-D3(BJ)": 8.69, "CCSD(T)": 8.89}, {"member": "MoFCl4", "note": "ωB97M-V is 0.41 eV from CCSD(T) for this value, so the main value is unsure. CCSD(T) is unsure, since its triples move it by 0.72 eV for this value.", "ωB97M-V": 9.82, "PBE0-D3(BJ)": 9.51, "r²SCAN-D4": 9.11, "B2GP-PLYP-D3(BJ)": 9.11, "CCSD(T)": 9.41}, {"member": "MoF2Cl4", "note": "In the reference determinant of B2GP-PLYP-D3(BJ), MoF2Cl4⁺ at the neutral's structure is a mixture of spins (⟨S²⟩ is 1.02, against 0.75 for a pure doublet), which makes B2GP-PLYP-D3(BJ) less sure.", "ωB97M-V": 11.41, "PBE0-D3(BJ)": 11.03, "r²SCAN-D4": 10.76, "B2GP-PLYP-D3(BJ)": 11.42, "CCSD(T)": 11.26}], "agreement": {"margin": 0.05, "all methods": {"on_each_member's_sign": {"agree": 3, "disagree": 0}, "on_each_pair's_order": {"agree": 3, "disagree": 0}}, "PBE0-D3(BJ) against ωB97M-V": {"on_each_member's_sign": {"agree": 3, "disagree": 0}, "on_each_pair's_order": {"agree": 3, "disagree": 0}, "mean_difference": -0.287, "mean_absolute_difference_as_percent_of_the_mean_size": 2.8, "mean_absolute_difference_in_changes_between_members_as_percent_of_their_mean_size": 9.3}, "r²SCAN-D4 against ωB97M-V": {"on_each_member's_sign": {"agree": 3, "disagree": 0}, "on_each_pair's_order": {"agree": 3, "disagree": 0}, "mean_difference": -0.603, "mean_absolute_difference_as_percent_of_the_mean_size": 6.0, "mean_absolute_difference_in_changes_between_members_as_percent_of_their_mean_size": 11.5}, "B2GP-PLYP-D3(BJ) against ωB97M-V": {"on_each_member's_sign": {"agree": 3, "disagree": 0}, "on_each_pair's_order": {"agree": 3, "disagree": 0}, "mean_difference": -0.387, "mean_absolute_difference_as_percent_of_the_mean_size": 3.9, "mean_absolute_difference_in_changes_between_members_as_percent_of_their_mean_size": 31.9}, "CCSD(T) against ωB97M-V": {"on_each_member's_sign": {"agree": 3, "disagree": 0}, "on_each_pair's_order": {"agree": 3, "disagree": 0}, "mean_difference": -0.273, "mean_absolute_difference_as_percent_of_the_mean_size": 2.7, "mean_absolute_difference_in_changes_between_members_as_percent_of_their_mean_size": 11.5}}}, {"quantity": "the adiabatic ionisation energy, in eV", "methods_and_checks": ["Single points in PySCF, in a triple-zeta basis with diffuse functions (quadruple zeta for CCSD(T)), on ωB97X-D3(BJ) structures, with a shared spin–orbit shift and, unless the value is vertical, zero-point energy. A member may never have been made. Each ion has the lowest form that any start reached. Other isomers weren't searched for, and may lie lower. The check that follows covers only the members that are marked as within it. On 23 measured adiabatic ionisation energies of transition metals' compounds (small oxides, carbonyls, Cp compounds and three monofluorides), ωB97M-V is off by a mean of 0.22 eV (2.9%), which passes the limit of 5% that was set beforehand, as do its trends."], "members": [{"member": "MoCl4", "ωB97M-V": 8.97, "PBE0-D3(BJ)": 8.8, "r²SCAN-D4": 8.61, "B2GP-PLYP-D3(BJ)": 8.61, "CCSD(T)": 8.79}, {"member": "MoFCl4", "ωB97M-V": 9.55, "PBE0-D3(BJ)": 9.3, "r²SCAN-D4": 9.0, "B2GP-PLYP-D3(BJ)": 9.02, "CCSD(T)": 9.27}, {"member": "MoF2Cl4", "ωB97M-V": 10.26, "PBE0-D3(BJ)": 10.21, "r²SCAN-D4": 10.23, "B2GP-PLYP-D3(BJ)": 10.32, "CCSD(T)": 10.33}], "agreement": {"margin": 0.05, "all methods": {"on_each_member's_sign": {"agree": 3, "disagree": 0}, "on_each_pair's_order": {"agree": 3, "disagree": 0}}, "PBE0-D3(BJ) against ωB97M-V": {"on_each_member's_sign": {"agree": 3, "disagree": 0}, "on_each_pair's_order": {"agree": 3, "disagree": 0}, "mean_difference": -0.157, "mean_absolute_difference_as_percent_of_the_mean_size": 1.6, "mean_absolute_difference_in_changes_between_members_as_percent_of_their_mean_size": 15.5}, "r²SCAN-D4 against ωB97M-V": {"on_each_member's_sign": {"agree": 3, "disagree": 0}, "on_each_pair's_order": {"agree": 3, "disagree": 0}, "mean_difference": -0.313, "mean_absolute_difference_as_percent_of_the_mean_size": 3.3, "mean_absolute_difference_in_changes_between_members_as_percent_of_their_mean_size": 40.3}, "B2GP-PLYP-D3(BJ) against ωB97M-V": {"on_each_member's_sign": {"agree": 3, "disagree": 0}, "on_each_pair's_order": {"agree": 3, "disagree": 0}, "mean_difference": -0.277, "mean_absolute_difference_as_percent_of_the_mean_size": 3.3, "mean_absolute_difference_in_changes_between_members_as_percent_of_their_mean_size": 45.7}, "CCSD(T) against ωB97M-V": {"on_each_member's_sign": {"agree": 3, "disagree": 0}, "on_each_pair's_order": {"agree": 3, "disagree": 0}, "mean_difference": -0.13, "mean_absolute_difference_as_percent_of_the_mean_size": 1.8, "mean_absolute_difference_in_changes_between_members_as_percent_of_their_mean_size": 27.1}}}, {"quantity": "the adiabatic electron affinity, in eV", "methods_and_checks": ["Single points in PySCF, in a triple-zeta basis with diffuse functions (quadruple zeta for CCSD(T)), on ωB97X-D3(BJ) structures, with a shared spin–orbit shift and, unless the value is vertical, zero-point energy. A member may never have been made. Each ion has the lowest form that any start reached. Other isomers weren't searched for, and may lie lower. The check that follows covers only the members that are marked as within it. On 36 measured adiabatic electron affinities of transition metals' compounds (mostly oxides and carbonyls, with only two halides), ωB97M-V is off by a mean of 0.20 eV (9.8%), which passes the limit of 12% that was set beforehand, as do its trends."], "members": [{"member": "MoCl4", "ωB97M-V": 2.92, "PBE0-D3(BJ)": 2.69, "r²SCAN-D4": 2.51, "B2GP-PLYP-D3(BJ)": 2.66, "CCSD(T)": 2.83}, {"member": "MoFCl4", "ωB97M-V": 4.24, "PBE0-D3(BJ)": 3.95, "r²SCAN-D4": 3.72, "B2GP-PLYP-D3(BJ)": 3.89, "CCSD(T)": 4.08}, {"member": "MoF2Cl4", "note": "CCSD(T) is unsure, since its triples move it by 0.66 eV for this value.", "ωB97M-V": 5.23, "PBE0-D3(BJ)": 4.82, "r²SCAN-D4": 4.47, "B2GP-PLYP-D3(BJ)": 4.62, "CCSD(T)": 4.93}], "agreement": {"margin": 0.05, "all methods": {"on_each_member's_sign": {"agree": 3, "disagree": 0}, "on_each_pair's_order": {"agree": 3, "disagree": 0}}, "PBE0-D3(BJ) against ωB97M-V": {"on_each_member's_sign": {"agree": 3, "disagree": 0}, "on_each_pair's_order": {"agree": 3, "disagree": 0}, "mean_difference": -0.31, "mean_absolute_difference_as_percent_of_the_mean_size": 7.5, "mean_absolute_difference_in_changes_between_members_as_percent_of_their_mean_size": 7.8}, "r²SCAN-D4 against ωB97M-V": {"on_each_member's_sign": {"agree": 3, "disagree": 0}, "on_each_pair's_order": {"agree": 3, "disagree": 0}, "mean_difference": -0.563, "mean_absolute_difference_as_percent_of_the_mean_size": 13.6, "mean_absolute_difference_in_changes_between_members_as_percent_of_their_mean_size": 15.2}, "B2GP-PLYP-D3(BJ) against ωB97M-V": {"on_each_member's_sign": {"agree": 3, "disagree": 0}, "on_each_pair's_order": {"agree": 3, "disagree": 0}, "mean_difference": -0.407, "mean_absolute_difference_as_percent_of_the_mean_size": 9.8, "mean_absolute_difference_in_changes_between_members_as_percent_of_their_mean_size": 15.2}, "CCSD(T) against ωB97M-V": {"on_each_member's_sign": {"agree": 3, "disagree": 0}, "on_each_pair's_order": {"agree": 3, "disagree": 0}, "mean_difference": -0.183, "mean_absolute_difference_as_percent_of_the_mean_size": 4.4, "mean_absolute_difference_in_changes_between_members_as_percent_of_their_mean_size": 9.1}}}, {"quantity": "the peak of the total cross section for ionisation by electrons, in Å²", "methods_and_checks": ["The binary-encounter-Bethe (BEB) model, on PySCF's Hartree–Fock orbitals with its threshold moved to DFT's ionisation energy, or on G₀W₀'s levels from ωB97X-D3(BJ). Both have core potentials beyond Ne. On 1 measured peak cross section of a transition metal's compound, BEB on Hartree–Fock's levels is off by 0.30 Å² (2.0%), but that is too few to judge."], "members": [{"member": "MoCl4", "BEB on Hartree–Fock's levels": 15.7, "BEB on G₀W₀'s levels": 18.2}, {"member": "MoFCl4", "BEB on Hartree–Fock's levels": 16.0, "BEB on G₀W₀'s levels": 19.0}, {"member": "MoF2Cl4", "BEB on Hartree–Fock's levels": 16.4, "BEB on G₀W₀'s levels": 20.0}], "agreement": {"BEB on G₀W₀'s levels against BEB on Hartree–Fock's levels": {"on_each_member's_sign": {"agree": 3, "disagree": 0}, "on_each_pair's_order": {"agree": 3, "disagree": 0}, "mean_difference": 3.03, "mean_absolute_difference_as_percent_of_the_mean_size": 18.9, "mean_absolute_difference_in_changes_between_members_as_percent_of_their_mean_size": 157.1}}}, {"quantity": "the mean static electronic polarisability, in Å³", "methods_and_checks": ["ωB97M-V without its VV10 term, in PySCF, with all electrons in x2c-TZVPPall and diffuse functions. The polarisability is the electronic part alone, from the dipole in small static fields. The check that follows covers only the members that are marked as within it. On 16 measured polarisabilities (of hydrides, halides, three metallocenes and OsO4), ωB97M-V is off by a mean of 0.31 Å³ (3.6%), which passes the limit of 6% that was set beforehand, as do its trends."], "members": [{"member": "MoCl4", "ωB97M-V": 15.2}, {"member": "MoFCl4", "ωB97M-V": 16.1}, {"member": "MoF2Cl4", "ωB97M-V": 17.6}]}]}